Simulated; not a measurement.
{"formula": "CsLiCeCl6", "space_group": "P-31c", "property": "spin–orbit splittings at the band edges", "method": {"name": "r²SCAN with spin–orbit coupling", "program": "dft", "known_error": "In our tests on 11 semiconductors with no atom heavier than tellurium, r²SCAN's split-off energies were typically 5% under the measured ones (in Carrier and Wei, arXiv:cond-mat/0403409), while its gaps are usually too narrow, and its spin splittings have had only one test against measurement (Sakano et al., arXiv:1205.3005)."}, "notes": ["The bands, and so the gap, were made self-consistent with spin–orbit coupling, with no atom moved.", "The crystal has an inversion, which with time reversal keeps every level twofold, so no band's spins are split.", "The remaining notes are on the crystal's structure and ground state.", "The gap of a halide in r²SCAN+rVV10 is typically 25 to 35% too narrow, by our tests."], "values": {"r²SCAN_gap_without_the_coupling_eV": 1.93, "r²SCAN_gap_with_the_coupling_eV": 1.85, "valence_top_at": "M", "conduction_bottom_at": "Γ", "valence_spin_splitting_meV": 0, "valence_spin_splitting_coefficient_α_eV_Å": 0, "conduction_spin_splitting_meV": 0, "conduction_spin_splitting_coefficient_α_eV_Å": 0}, "structure": {"cell": {"a": 6.698, "c": 15.491}, "sites": [["Cs", "2b", 0, 0, 0], ["Li", "2c", "1/3", "2/3", 0.25], ["Ce", "2d", "2/3", "1/3", 0.25], ["Cl", "12i", 0.0068, 0.3723, 0.1534]], "relaxed_in": "r²SCAN+rVV10", "starting_structure": "a calculated one from the Alexandria database"}, "ground_state": {"method": "r²SCAN+rVV10", "program": "dft", "energy_above_hull_meV_per_atom": 47, "magnetic_order": "none"}, "notes_on_the_results": {"notes": ["Without the coupling, neither edge is a threefold level that lies clear of the other bands, so no split-off energy is given."]}, "run_times": {"this_property": ["r²SCAN single point, 2 runs (18 atoms): 15 s (32 k-points) and 19 s (75 k-points) on 4 vCPUs (AMD EPYC).", "r²SCAN single point with band energies (18 atoms, 32 k-points, bands at 29 k-points): 9 s on 16 vCPUs (AMD EPYC).", "r²SCAN single point with band energies (18 atoms, 32 k-points, bands at 9 k-points): 16 s on 4 vCPUs (AMD EPYC).", "r²SCAN+SOC single point with band energies (18 atoms, 32 k-points, with a search for the band edges over many further k-points): 15 s on 16 vCPUs (AMD EPYC).", "Together these used 9.7 vCPU-minutes."]}}